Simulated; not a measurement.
{"formula": "BaYPt2Ga2", "space_group": "P-3m1", "property": "orbital make-up of the electronic states", "method": {"name": "r²SCAN, with Löwdin's projections of the states", "program": "our DFT code", "known_error": "In our tests on 61 crystals, our DFT code and VASP agreed within 0.05 eV on a centre and 1 point on a share nine times in ten, but another choice of orbitals often changes a share by 10 to 60% of itself, and typically moves a centre by 0.1 eV, or by 0.3 for an early metal's d and 0.7 for a metal's p."}, "notes": ["Our DFT code projects the states on free atoms' orbitals, made orthogonal by Löwdin's method, and our own script averages over energy, so counts and shares are approximate.", "A shell's centre is the mean energy of the middle 80% of its filled states, over all its element's atoms, and its marks are the means around their 10% and 90% points. Its count includes its share of the bonds, so a formally empty shell has one too.", "Energies are from the Fermi level, and states are counted down to −12 eV, or −17 for Ba 5p, Y 4d, Ga 4s and Ga 4p. A shell may have gaps between its marks, so its centre is a mean and needn't be a level. Weight in a distant band can pull a mark far out, and the centre too.", "Densities of states are of both spins, and are converged to about 5%, except beside narrow peaks and in dips. Those at the Fermi level are averaged over about 0.1 eV, so beside a steep edge they take in its tail.", "The rest of the states lies in shells that aren't named, such as most elements' outer s, or in no orbital, as between the atoms. Most metals' empty p shells aren't projected on, so their neighbours' counts and shares take in part of that weight.", "The empty d shell of Ba is projected on for the shares, and not for the counts.", "The d shells of Ba and Y are wide enough to take in part of the neighbours' states, so their weight in the filled states and at the Fermi level can be too high.", "These states are calculated without spin–orbit coupling, which would split Ba 5p and Pt 5d."], "structure": {"cell": {"a": 4.455, "c": 8.116}, "sites": [["Ba", "1a", 0, 0, 0], ["Y", "1b", 0, 0, 0.5], ["Pt", "2d", "1/3", "2/3", 0.3056], ["Ga", "2d", "1/3", "2/3", 0.7024]], "relaxed_in": "r²SCAN", "starting_structure": "a calculated one from the Alexandria database"}, "values": {"filled_shells": {"Ba 5p": {"electrons_per_atom": 5.9, "centre_eV": -13.76, "lower_mark_eV": -14.0, "upper_mark_eV": -13.4}, "Y 4d": {"electrons_per_atom": 2.1, "centre_eV": -3.12, "lower_mark_eV": -6.9, "upper_mark_eV": -0.4}, "Pt 5d": {"electrons_per_atom": 9.0, "centre_eV": -3.35, "lower_mark_eV": -4.5, "upper_mark_eV": -2.4}, "Ga 4s": {"electrons_per_atom": 1.4, "centre_eV": -6.46, "lower_mark_eV": -8.1, "upper_mark_eV": -1.8}, "Ga 4p": {"electrons_per_atom": 2.3, "centre_eV": -2.65, "lower_mark_eV": -5.4, "upper_mark_eV": -0.3}}, "states_at_the_fermi_level_per_eV_per_atom": 0.56, "mean_states_per_eV_per_atom_in_ranges_from_the_fermi_level": {"−1.5 to 0 eV": 0.43, "−0.3 to 0 eV": 0.43, "0 to 0.3 eV": 0.79, "0 to 1.5 eV": 0.54}, "shares_at_the_fermi_level_percent": {"Ga 4p": 44, "Y 4d": 17, "Ba 5d": 15, "Pt 5d": 13, "Ga 4s": 2, "the rest": 9}, "states_at_the_fermi_level_per_eV_per_atom_of_its_element": {"Ba 5d": 0.5, "Y 4d": 0.56, "Pt 5d": 0.22, "Ga 4s": 0.031, "Ga 4p": 0.75}}, "ground_state": {"method": "r²SCAN", "program": "our DFT code", "energy_above_hull_meV_per_atom": 38, "magnetic_order": "none"}, "notes_on_the_results": {"notes": ["Within 1.5 eV of the Fermi level the density of states, per eV and atom and averaged over about 0.1 eV, is highest (0.85) at +0.20 eV. It stays above half of that from −0.18 to +0.88 eV. Within 1.5 eV of the Fermi level it is lowest (0.23) at −1.40 eV."]}, "run_times": {"this_property": ["Our DFT code, r²SCAN single point with density of states, 2 runs (6 atoms, 405 k-points, 2,312-point k-mesh for the density of states): 12 to 14 s each on 16 vCPUs (AMD EPYC).", "Of these, the runs added for the analysis of the shells (methods run: r²SCAN) used 3.2 vCPU-minutes.", "Of these, the runs added for the analysis of the Fermi level (methods run: r²SCAN) used 3.7 vCPU-minutes.", "A calculation may also rest on runs that weren't added for it."]}}